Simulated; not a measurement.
{"formula": "Y2CuO4", "space_group": "Cmce", "property": "surface energy and band edges", "of": {"face": "(3 1 1)", "termination": "half a plane of O, with 2 O at 0.69 Å and O at 1.13 Å beneath it as cut"}, "method": {"name": "r²SCAN on a slab", "program": "dft", "known_error": "Magnets with a gap are untested, and on ten faces of other crystals ionisation energies were on average 0.8 eV too low in r²SCAN and 0.4 eV off in HSE06, and up to 1.7 and 1.1 too low."}, "notes": ["The slab was started in the crystal's magnetic order, and no other was tried at the face.", "The moments are sizes, for each element's outermost atoms, however deep those lie. Each is within a sphere whose radius is about 0.4 of its atom's shortest bond, so a change in that bond at the face changes the value by that alone.", "The cut leaves half of one plane on each side, and a face that ends in a whole plane can have very different values.", "The cut breaks 18.9 Y–O (2.21 to 2.90 Å) and 3.1 Cu–O (1.96 Å) bonds per nm², for the two new faces together.", "The slab's atoms weren't shaken in DFT, so any distortion that orders the orbitals at the face may have been missed. In our tests with a U on six faces whose ions have a choice of orbitals, shaking lowered two surface energies, by 12 and 23%.", "The slab is bare and stoichiometric. A learned potential (PET-OMat) chose its cut and starting positions, from which r²SCAN relaxed it, with its middle held. A reconstruction may have been missed.", "The remaining notes are on the crystal's structure and ground state.", "r²SCAN can choose the wrong magnetic order, or give one to a crystal that really has none."], "caution": "The crystal's structure or ground state is in some doubt; see the notes after the results.", "values": {"surface_energy_J_per_m2": 1.11, "ionisation_energy_eV": 5.5, "electron_affinity_eV": 4.77, "gap_at_face_eV": 0.72, "tensile_surface_stress_averaged_over_directions_N_per_m": 2.2, "outer_atoms_move_out_from_slab_middle_A": {"O": -0.45}, "moment_within_spheres_of_topmost_atoms_μB": {"Cu": 0.46}, "their_moment_within_spheres_in_the_crystal_μB": {"Cu": 0.5}}, "structure": {"cell": {"a": 11.765, "b": 5.454, "c": 5.451}, "sites": [["Y", "8d", 0.3467, 0, 0], ["Cu", "4a", 0, 0, 0], ["O", "8e", 0.25, 0.2416, 0.25], ["O", "8f", 0, 0.2058, 0.7064]], "relaxed_in": "r²SCAN", "starting_structure": "a calculated one from the Materials Project", "slab": {"atoms": 84, "thickness_A": 16.5, "surface_cell": {"a": 7.71, "b": 8.47, "gamma": 76.9}}}, "ground_state": {"method": "r²SCAN", "program": "dft", "energy_above_hull_meV_per_atom": 19, "magnetic_order": "antiferromagnetic"}, "notes_on_the_results": {"notes": ["A calculation of the band edges in HSE06 failed.", "The remaining notes are on the crystal's structure and ground state.", "An estimate puts this formula's other structure higher. It rests on a stored DFT result in the DFT code's r²SCAN+rVV10, shifted by a fit to the scale of the DFT code's r²SCAN. Only the shift depends on a structure that a learned potential relaxed.", "Without a U, the gap in r²SCAN of a compound with moments on an open d shell can be several times too narrow."]}, "run_times": {"this_property": ["The learned potential PET-OMat, first guess at the structure, which DFT may not use (14 atoms): 15 s on 4 vCPUs (AMD EPYC).", "The learned potential PET-OMat, screening and relaxations of candidate slabs, 3 runs (at most 96 atoms): from 48 s (1 face) to 4.5 min (14 faces) on 16 vCPUs (Intel Xeon), summing to 7.1 min.", "r²SCAN relaxation in a fixed cell, 8 runs (spin-polarised, cell with vacuum): from 42 s (28 atoms, 25 k-points, 5 steps) to 3.3 min (140 atoms, 6 k-points, 5 steps) on 16 vCPUs (AMD EPYC), summing to 13 min.", "r²SCAN single point, 16 runs (spin-polarised): from 12 s (14 atoms, 6×6×6 k-mesh) to 5.9 min (140 atoms, 12 k-points, cell with vacuum) on 16 vCPUs (AMD EPYC), summing to 22 min.", "r²SCAN single point (28 atoms, 9 k-points, spin-polarised, cell with vacuum): 28 s on 4 vCPUs (AMD EPYC).", "r²SCAN single point with band energies, 5 runs (spin-polarised): from 13 s (14 atoms, 162 k-points, bands at 1 k-point) to 6.9 min (140 atoms, 12 k-points, bands at 17 k-points, cell with vacuum) on 16 vCPUs (AMD EPYC), summing to 16 min.", "r²SCAN single point with band energies (14 atoms, 36 k-points, bands at 1 k-point, spin-polarised): 10 s on 4 vCPUs (AMD EPYC).", "HSE06 single point with band energies (14 atoms, 36 k-points, bands at 4 k-points, spin-polarised): 62 s on 16 vCPUs (AMD EPYC).", "HSE06 single point, unfinished (56 atoms, 6 k-points, spin-polarised, cell with vacuum): 5.0 h on 16 vCPUs (AMD EPYC).", "HSE06 single point, unfinished (84 atoms, 6 k-points, spin-polarised, cell with vacuum): 5.0 h on 32 vCPUs (AMD EPYC).", "HSE06 single point, 2 runs (9 k-points, spin-polarised, cell with vacuum): 25 min (28 atoms) and 59 min (42 atoms) on 16 vCPUs (AMD EPYC).", "Together these used 279 vCPU-hours.", "These runs were for 4 cuts of its faces together."]}}